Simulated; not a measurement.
{"formula": "LiI7", "space_group": "P-1", "property": "electric field gradients and quadrupole couplings", "method": {"name": "r²SCAN+rVV10", "program": "dft", "known_error": "In our tests on 74 crystals, 83 quadrupole couplings of various elements lay typically 10% from the measured ones, and within 25% four times in five, though small ones can be far off."}, "notes": ["The gradients are for atoms at rest. Vzz is the tensor's principal value of largest size. A coupling is the size of eQVzz/h, for the isotope's tabulated quadrupole moment Q (Stone, IAEA, INDC(NDS)-0833, 2021). A site's number counts its element's sites in the structure's order.", "Spin–orbit coupling is left out, which can move the gradients at and beside I. In our tests it moved some heavy elements' by next to nothing, and Bi's in Bi₂Se₃ by over half.", "The remaining notes are on the crystal's structure and ground state.", "With spin–orbit coupling a gap in r²SCAN+rVV10 is usually too narrow, so it needn't be nearer the real one than the gap without."], "caution": "Some of these results are doubtful; see the notes after them.", "values": {"sites": {"Li": {"Vzz_1e21_V_per_m2": 0.079, "asymmetry": 0.84, "isotope": "7Li", "quadrupole_coupling_size_MHz": 0.076, "highest_NQR_line_MHz": 0.042}, "I1": {"Vzz_1e21_V_per_m2": 133, "asymmetry": 0.28, "Vzz_axis": "along a (towards a neighbouring I)", "isotope": "127I", "quadrupole_coupling_size_MHz": 2204, "highest_NQR_line_MHz": 651}, "I2": {"Vzz_1e21_V_per_m2": 90.0, "asymmetry": 0.26, "Vzz_axis": "towards a neighbouring I", "isotope": "127I", "quadrupole_coupling_size_MHz": 1498, "highest_NQR_line_MHz": 444}, "I3": {"Vzz_1e21_V_per_m2": 116, "asymmetry": 0.18, "Vzz_axis": "towards a neighbouring I", "isotope": "127I", "quadrupole_coupling_size_MHz": 1932, "highest_NQR_line_MHz": 576}, "I4": {"Vzz_1e21_V_per_m2": 148, "asymmetry": 0.06, "Vzz_axis": "towards a neighbouring I", "isotope": "127I", "quadrupole_coupling_size_MHz": 2459, "highest_NQR_line_MHz": 737}, "I5": {"Vzz_1e21_V_per_m2": 122, "asymmetry": 0.12, "Vzz_axis": "towards a neighbouring I", "isotope": "127I", "quadrupole_coupling_size_MHz": 2030, "highest_NQR_line_MHz": 607}, "I6": {"Vzz_1e21_V_per_m2": -69.9, "asymmetry": 0.72, "Vzz_axis": "at 89° to its shortest bond (to I)", "isotope": "127I", "quadrupole_coupling_size_MHz": 1163, "highest_NQR_line_MHz": 322}, "I7": {"Vzz_1e21_V_per_m2": 52.5, "asymmetry": 0.68, "Vzz_axis": "along a (towards a neighbouring I)", "isotope": "127I", "quadrupole_coupling_size_MHz": 873, "highest_NQR_line_MHz": 244}}}, "structure": {"cell": {"a": 9.414, "b": 9.239, "c": 9.625, "alpha": 94.31, "beta": 80.87, "gamma": 127.01}, "sites": [["Li", "2i", 0.1782, 0.4444, 0.2956], ["I", "2i", 0.0777, 0.7515, 1.0806], ["I", "2i", 0.3027, 0.2438, 0.2788], ["I", "2i", 0.1856, 0.7594, 0.7263], ["I", "2i", 0.2591, 0.2383, 0.5765], ["I", "2i", 0.2809, 0.7658, 0.4351], ["I", "2i", 0.2223, 0.2323, 0.8982], ["I", "2i", 0.3788, 0.7328, 0.0924]], "relaxed_in": "r²SCAN+rVV10", "starting_structure": "a calculated one from the Open Quantum Materials Database"}, "ground_state": {"method": "r²SCAN+rVV10", "program": "dft", "energy_above_hull_meV_per_atom": 34, "magnetic_order": "none"}, "notes_on_the_results": {"notes": ["By Löwdin's projections, I1's p orbital along the axis of Vzz holds 1.10 electrons, and the two across it 1.91 each on average; I4's p orbital along the axis of Vzz holds 1.05 electrons, and the two across it 1.98 each on average; I5's p orbital along the axis of Vzz holds 1.17 electrons, and the two across it 1.96 each on average. These counts move charge from anions to cations, so they compare only between sites with like neighbours, and to about 0.03 electron. In our tests such counts followed large changes of a gradient, but not always those of about 10%.", "Where the asymmetry is near 1, Vzz's sign and axis say little.", "The remaining notes are on the crystal's structure and ground state.", "The crystal's relaxation moved far from the starting structure.", "In our tests on crystals of molecules, so narrow a gap in r²SCAN+rVV10 was typically 25 to 40% narrower than HSE06's, which may itself be too narrow."]}, "run_times": {"this_property": ["r²SCAN+rVV10 single point with electric field gradients (16 atoms, 60 k-points): 31 s on 16 vCPUs (Intel Xeon).", "r²SCAN+rVV10 single point (16 atoms, 60 k-points): 53 s on 16 vCPUs (Intel Xeon).", "Together these used 22 vCPU-minutes."]}}